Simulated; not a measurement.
{"formula": "Ce3Cr2N6", "space_group": "I4/mmm", "property": "plasma frequency and Fermi velocity", "method": {"name": "r²SCAN", "program": "The DFT code and BoltzTraP2 26.3.1", "known_error": "In our tests on 28 metals, its plasma frequencies missed the measured ones by 13% in the median and were mostly too high, most of all in the magnets Fe and FeSn, at 1.7 and 2.6 times the measured."}, "notes": ["BoltzTraP2 interpolated the bands from 614 irreducible k-points. The sums over the Fermi surface are at 300 K, without spin–orbit coupling, averaged over magnetic domains. The plasma frequency is Drude's, unscreened. All electrons are taken to have one mean free path λ, which isn't calculated. Correlations that make electrons heavier are left out.", "These are the figures of the magnetic order that is given, and can change much with that order.", "Where Ce's 4f states lie at the Fermi level, their correlation can make the real velocity and plasma frequency far lower.", "The remaining notes are on the crystal's structure and ground state.", "r²SCAN leaves the 4f electron of trivalent Ce at the Fermi level, which can make an insulator a metal. A partly filled 4f shell has several states in r²SCAN, and a calculation can end in one that is up to 0.1 eV per atom above the lowest.", "r²SCAN can give a metal moments that are too large, or that the real one lacks, and can choose the wrong order."], "caution": "The crystal's structure or ground state is in some doubt; see the notes after the results.", "values": {"plasma_frequency_eV": 1.37, "rms_fermi_velocity_1e5_m_per_s": 1.17, "resistivity_times_mean_free_path_1e-16_ohm_m2": 35.1, "lowest_plasma_frequency_eV": 0.48, "highest_plasma_frequency_eV": 1.64, "resistivity_times_mean_free_path_along_best_axis_1e-16_ohm_m2": 24.5, "resistivity_times_mean_free_path_along_worst_axis_1e-16_ohm_m2": 248}, "structure": {"cell": {"a": 3.822, "c": 18.863}, "sites": [["Ce", "2a", 0, 0, 0], ["Ce", "4e", 0, 0, 0.1794], ["Cr", "4e", 0, 0, 0.4006], ["N", "4e", 0, 0, 0.2994], ["N", "8g", 0, 0.5, 0.0849]], "relaxed_in": "r²SCAN", "starting_structure": "a calculated one, made by putting other elements into a structure from the Materials Project or the Crystallography Open Database and relaxing it with the learned potential PET-OMat"}, "ground_state": {"method": "r²SCAN", "program": "dft", "energy_above_hull_meV_per_atom": 0, "magnetic_order": "antiferromagnetic"}, "notes_on_the_results": {"notes": ["The plasma frequency is 1.64 eV in the ab plane and 0.48 along c, with a root mean square of 1.37. On their own k-mesh, these sums have 0.66 states per eV and atom at the Fermi level.", "The resistivity times λ is 24.5 × 10⁻¹⁶ Ω m² in the ab plane and 248 along c, with a harmonic mean of 35.1.", "The remaining notes are on the crystal's structure and ground state.", "In its magnetic order, a distortion strains the crystal by up to 1.0% and shifts atoms by up to 0.04 Å, which is averaged out in the structure that is given."]}, "run_times": {"this_property": ["r²SCAN single point with band energies, 6 runs (22 atoms, 400 k-points, spin-polarised): from 72 s (bands at 307 k-points) to 3.0 min (bands at 82 k-points) on 16 vCPUs (Intel Xeon), summing to 12 min.", "BoltzTraP2, band interpolation and Boltzmann transport, 3 runs (22 atoms): from 6 s (28 bands, 238 irreducible k-points) to 11 s (28 bands, 614 irreducible k-points) on 4 vCPUs (AMD EPYC), summing to 24 s.", "Together these used 3.2 vCPU-hours."]}}